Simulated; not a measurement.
{"formula": "ZnO", "space_group": "P6_3mc", "property": "the optical frequencies, with the atoms that move in each", "method": {"name": "lattice dynamics at Γ, starting from the crystal as relaxed in LDA", "program": "our DFT code", "run_in": "LDA", "as_run": ["Our DFT code calculated the vibrations at Γ by perturbation theory in LDA, for the relaxed crystal."], "in_general": "The harmonic frequencies at the zone centre of the primitive cell are calculated in the ground state's own method and magnetic order, for a metal or an insulator. They leave out the longitudinal shift, anharmonicity and the rest of the zone, so they can't show that a crystal is stable. Against 15 or more crystals' measurements, r²SCAN's and HSE06's highest frequency was typically 2 or 3% off, more if soft. Our DFT code gives the force constants, or VASP the forces on displaced atoms, from which our own scripts take them. The scripts impose the crystal's symmetry and the acoustic sum rule, and find the modes."}, "notes": ["Our DFT code calculated the vibrations at Γ by perturbation theory in LDA, for the relaxed crystal."], "structure": {"cell": {"a": 3.187, "c": 5.152}, "sites": [["Zn", "2b", "1/3", "2/3", 0], ["O", "2b", "1/3", "2/3", 0.3784]], "relaxed_in": "LDA", "starting_structure": "a measured one from the Crystallography Open Database"}, "values": {"lowest_optical_vibration_at_Γ_in_cm⁻¹": 90, "highest_vibration_at_Γ_without_the_longitudinal_shift_in_cm⁻¹": 554}, "notes_on_the_results": {"notes": ["Optical vibrations at Γ in cm⁻¹, each with the element that has the largest share of its kinetic energy: 90 (×2, 85% Zn), 261 (98% Zn), 392 (80% O), 410 (×2, 80% O), 443 (×2, 85% O), 554 (98% O). In a polar crystal these are the transverse frequencies.", "Each element's frequency in cm⁻¹, if one of its atoms moved in every primitive cell, all in step, with the other atoms held, as a root mean square over sites and directions: Zn 200 and O 415. That leaves out the forces between an atom and its own copies, the nearest 3.2 Å away, so an atom that moved alone could be far faster. The root mean square of all the frequencies at Γ, with the three acoustic ones as zero, is 326 cm⁻¹."]}, "run_times": {"this_calculation": ["Our DFT code, LDA DFPT Γ-point phonons with their ground state (4 atoms, 600 k-points): 31 s on 4 vCPUs (Intel Xeon)."]}}